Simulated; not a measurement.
{"formula": "Ga4As3P", "space_group": "P-43m", "property": "phonon-limited carrier mobility", "of": {"carriers": "electrons"}, "method": {"name": "Iterated Boltzmann equation with all phonons and electron–phonon matrix elements in PBEsol at the structure given, dipoles and quadrupoles included, on bands that our own script fitted to HSE06's, without spin–orbit coupling", "program": "ABINIT 10.8.3, and our DFT code for HSE06's bands", "known_error": "It leaves out defects, dopants and two-phonon scattering, and in our tests on ten mobilities it gave 0.7 to 3.2 times the measured value, and typically 1.7 times."}, "notes": ["The mobility is the ordered model's. Order can split the bands' edges, and scattering by disorder is left out, so the disordered alloy's may be several times lower.", "The remaining notes are on the crystal's structure and ground state.", "The gap in r²SCAN is typically 20 to 30% too narrow, by our tests."], "caution": "Some of these results are doubtful; see the notes after them.", "structure": {"cell": {"a": 5.611}, "sites": [["Ga", "4e", 0.2457, 0.2457, 0.2457], ["As", "3c", 0, 0.5, 0.5], ["P", "1a", 0, 0, 0]], "relaxed_in": "r²SCAN", "starting_structure": "an ordered model of a disordered alloy, made by putting other elements into a structure from the Materials Project or the Crystallography Open Database and relaxing it with the learned potential PET-OMat"}, "values": {"drift_mobility_300K_cm2_per_V_s": 7000, "weighted_mobility_300K_cm2_per_V_s": 180, "diffusion_coefficient_300K_cm2_per_s": 180, "momentum_relaxation_time_300K_fs": 340, "acoustic_branches_share_of_resistance_to_nearest_5_percent": 10, "conductivity_mass_300K_in_electron_masses": 0.086, "density_of_states_mass_of_all_valleys_300K_in_electron_masses": 0.086, "effective_density_of_states_300K_1e19_per_cm3": 0.063, "modelled_seebeck_coefficient_at_1e18_per_cm3_300K_microvolt_per_K": -150, "modelled_highest_power_factor_300K_microwatt_per_cm_K2": 21, "electronic_permittivity": 10.6, "static_permittivity": 12.6, "highest_phonon_energy_meV": 43}, "ground_state": {"method": "r²SCAN", "program": "our DFT code", "energy_above_hull_meV_per_atom": 5, "magnetic_order": "none"}, "notes_on_the_results": {"notes": ["The electrons lie in one valley at Γ. The band's next minimum is 0.22 eV further from the gap, in one valley at R.", "The permittivities are PBEsol's, with its gap widened by 0.97 eV, as much as HSE06 widens it between PBEsol's edges. 1/ε∞ − 1/ε₀, together with the polar phonons' energy, sets how strongly those of long wavelength scatter. At shorter wavelengths the scattering keeps more of PBEsol's own screening.", "The Seebeck coefficient and the power factor are from a model with these carriers alone, in which the conductivity is a power of the energy, fitted to the Boltzmann equation's solution. The power factor is the highest within the doping that the model covers, at about 8 × 10¹⁷ per cm³. The model leaves out scattering by dopants, screening by their carriers, and phonon drag. In our tests on 19 samples of seven crystals, within the doping that it covers, the model gave 0.3 to 1.4 times the measured Seebeck coefficients, and typically 0.8 times. It gave 1.2 to 6 times four measured power factors.", "With PBEsol's own bands (conductivity mass 0.052 mₑ) and electronic permittivity (13.4), the mobility would be about 3 times as high. With a third as many wavevectors for the carriers, the mobility is 4% higher.", "PBEsol's direct gap at the edge is only 0.71 eV, so it mixes the valence and conduction states too much, which tends to make the mobility too high."]}, "run_times": {"this_property": ["ABINIT, PBEsol search for band valleys with its ground state (8 atoms): 5.7 min on 32 vCPUs (Intel Xeon).", "ABINIT, PBEsol DFPT electron–phonon coupling with its ground state and iterative Boltzmann mobilities (8 atoms, 3×3×3 q-mesh, k-meshes up to 112×112×112 near the band edge): 1.9 h on 60 vCPUs (Intel Xeon)."]}}